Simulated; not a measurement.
{"formula": "BiSF", "space_group": "P3m1", "property": "refractive index and optical absorption", "method": {"name": "r²SCAN with spin–orbit coupling, by independent particles, with the shift that would give HSE06's gap without the coupling, and without excitons, local fields or phonons", "program": "dft", "known_error": "In our tests it missed 15 measured gaps of compounds of Tl, Pb or Bi by 0.4 eV on average, mostly too low, and eight refractive indices were 4% too high."}, "notes": ["Each transition is smeared by 0.1 eV, which limits how well an onset is placed.", "Local fields would lower the index and the absorption most for light polarised perpendicular to its layers. In our tests on four layered semiconductors, that index less the one within the layers was 0.2 to 0.6 too high, so a large birefringence may be half the real one, and a small one many times too small or of the wrong sign.", "The remaining notes are on the crystal's structure and ground state.", "Without spin–orbit coupling, the gap in r²SCAN+rVV10 of a compound of Pb, Bi or Po can be far wider than the real one, as it is in PbTe and Bi₂Te₃.", "With spin–orbit coupling a gap in r²SCAN+rVV10 is usually too narrow, so it needn't be nearer the real one than the gap without."], "caution": "Some of these results are doubtful; see the notes after them.", "structure": {"cell": {"a": 4.012, "c": 4.305}, "sites": [["Bi", "1a", 0, 0, 0], ["S", "1b", "1/3", "2/3", 0.3455], ["F", "1c", "2/3", "1/3", 0.8399]], "relaxed_in": "r²SCAN+rVV10", "starting_structure": "a calculated one from the Alexandria database"}, "values": {"refractive_index_at_long_wavelengths": 2.87, "electronic_permittivity": 8.22, "refractive_index_at_589_nm": 3.22, "refractive_index_at_589_nm_by_polarisation": {"across c": 3.32, "along c": 3.04}, "birefringence_at_long_wavelengths": 0.216, "birefringence_at_589_nm": 0.28, "abbe_number": null, "onset_of_direct_absorption_at_1_per_μm_eV": 1.54, "onset_above_band_gap_eV": 0.01, "onset_of_direct_absorption_at_10_per_μm_eV": 2.59, "direct_absorption_at_589_nm_per_μm": 4.2, "efficiency_of_an_ideal_solar_cell_0.5_μm_thick_by_direct_absorption_percent": 29.7}, "ground_state": {"method": "r²SCAN+rVV10", "program": "dft", "energy_above_hull_meV_per_atom": 73, "magnetic_order": "none"}, "notes_on_the_results": {"notes": ["Every transition is moved up by 0.33 eV, which without the coupling would make the least direct gap 2.19 eV, as in HSE06. The coupling narrows r²SCAN's least direct gap by 0.64 eV, to 1.22 eV, which the shift makes 1.54 eV. It narrows r²SCAN's band gap by 0.59 eV, and the same change turns the 2.12 eV in HSE06 into 1.53 eV.", "Up to 9 eV, the mean ε₂, smoothed by 0.1 eV, has peaks of 14 at 4.4 eV and 8.9 at 6.2 eV.", "Light of 589 nm lies above the direct gap, so the index there is the real part of a complex one, which we haven't tested and which can change fast with the wavelength. The mean index rises by 0.3246 from 656 to 486 nm, for an Abbe number of 6.9, which doesn't count, since the crystal absorbs at or near those wavelengths.", "Sunlight (AM1.5G) offers 28.1 mA/cm² above the band gap of 1.53 eV, of which a film 500 nm thick on a mirror, with no reflection at its front, absorbs 26.3. With only the radiative loss of a perfect absorber with that gap, a film's efficiency would be 29.7%.", "Without the coupling, by the same functional and shift, absorption would reach 1 per μm at 2.19 eV, which is 0.07 eV above its band gap of 2.12 eV; the index at 589 nm would be 3.06; a film's efficiency would be 17.4%.", "The remaining notes are on the crystal's structure and ground state.", "The crystal's relaxation moved far from the starting structure."]}, "run_times": {"this_property": ["r²SCAN single point, 2 runs (3 atoms): 4 s (144 k-points) and 14 s (9×9×9 k-mesh) on 4 vCPUs.", "r²SCAN single point with band energies, 2 runs (3 atoms, 144 k-points): 4 s (bands at 19 k-points) and 7 s (bands at 128 k-points) on 4 vCPUs.", "HSE06 single point with band energies (3 atoms, 144 k-points, bands at 2 k-points): 5 s on 16 vCPUs (AMD EPYC).", "r²SCAN+SOC single point with band energies (3 atoms, 144 k-points, with a search for the band edges over many further k-points): 20 s on 4 vCPUs (Intel Xeon).", "r²SCAN+SOC single point with independent-particle optics (3 atoms, 336 k-points, 72,576-point k-mesh for the optics, 54 bands): 3.5 min on 16 vCPUs (AMD EPYC).", "r²SCAN single point with independent-particle optics (3 atoms, 336 k-points, 72,576-point k-mesh for the optics, 27 bands): 44 s on 16 vCPUs (AMD EPYC).", "r²SCAN single point with independent-particle optics (3 atoms, 336 k-points, 27 bands, k·p interpolation between the k-points): 10 s on 4 vCPUs (AMD EPYC).", "Together these used 73 vCPU-minutes."]}}